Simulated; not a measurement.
{"conductor": "Mo (bcc)", "boundary": "Σ11 (332)[1-10] symmetric tilt boundary", "disorientation_deg": 50.5, "guest": "H", "series": ["The resistance that guests add to the Σ11 (332)[1-10] symmetric tilt boundary of Mo (bcc)", "The resistance that H adds to conductors' grain boundaries"], "method": "Landauer transmission at zero bias between two semi-infinite perfect crystals, from plane-wave PAW DFT in our DFT code, in r²SCAN, PBEsol and LAK (the meta-GGA of Lebeda, Aschebrock and Kümmel), all on one structure. The junction's potential comes from a slab of 73 atoms, with about 15 Å or more of each crystal, k-points that span 38 Å or more, a Gaussian smearing of 0.1 eV and no search for lower electronic states. Each crystal's potential comes from a bulk run of its own. The plane waves fade out smoothly around 510 eV in r²SCAN, 480 eV in PBEsol and 570 eV in LAK. The conductance per area, G, is averaged over the electrons' energies at 300 K, with the atoms at rest, and is summed over 1,451 inequivalent k-points in r²SCAN, which the program refined. With G₁ and G₂ the perfect crystals' ballistic conductances, the specific resistance is 1/G − (1/G₁ + 1/G₂)/2, a formula that takes the arriving electrons' directions to be randomised. 1 fΩ m² is 10⁻¹⁵ Ω m². Those sizes and methods are of the cell with 4.3 guests per nm². The clean boundary has the same cutoffs, in its own repeat.", "structure_found_by": "The clean boundary is flat, ordered and at 0 K. 5,443 trials on interatomic potentials, ranked by the learned potential PET-MAD, proposed its forms. r²SCAN relaxed the best in a periodic bicrystal, whose boundaries are about 13 Å apart, and this is the lowest that ended soundly, or the simplest that ties with it. It was then set between two perfect crystals at r²SCAN's lattice, which were held at the offset of that bicrystal's grains, and r²SCAN relaxed the 19 Å between them again, in a slab with about 7 Å or more of each. At 1.07 guests per nm², a learned potential proposed the guest's sites, r²SCAN relaxed 7 of them, and the lowest sound one was taken. Each denser cell starts from that site in a smaller repeat, with no new search, so it needn't be the lowest form at its coverage, and whether it would form wasn't calculated. Every cell was relaxed as a bicrystal with guests at one of its two boundaries, whose grains could part and slide, and then between perfect crystals as the clean one was. The guests are an ordered array, and not a random one. The dilute guest had no moment over 0.1 μB, so no cell has spin.", "tests": "On 15 ordered grain boundaries in 11 conductors, 25 Å of each crystal in the slab changed the resistance by at most 0.5%. Relaxing a region about 10 Å thicker around each of those boundaries changed its resistance by at most 2%. As a second code, SIESTA with TBtrans repeated 200 of our smaller ordered boundaries in PBEsol, on the same structures and by the same formula. Of those, 95 had a guest, and 183 were drawn at random. It gave no result on 2 more. Our DFT code's whole resistance differed from SIESTA's by a median 1.3%, and by at most 20%. In seven null tests, in which the guest was the host's own atom in a shaken supercell, the resistance came within 1.5% of the clean boundary's, and our margin for a real change is twice that. Without the refined run, what the guests add in the main method moved by a median 0.2% of the clean boundary's resistance, and by at most 3%, in 51 cells of 19 cases. A null test at copper's coherent twin was then 3.6% off, so without that run the margin is 7% at a boundary that reflects under a tenth.", "lab_check": "We found no usable measurement of what a known amount of an impurity adds to a boundary's resistance. On elemental metals' clean boundaries this method missed its lab check, as in earlier studies, since real polycrystals resisted up to several times as much.", "the_dilute_site": {"about": "In r²SCAN, PBEsol and RPBE, on r²SCAN's structures, scaled to each method's lattice, at a fixed length and at 0 K. A negative energy favours the boundary over the guest's lowest site in the bulk. In 20 tests, twice the area moved such an energy by about 0.04 eV on average (3 to 6% of the mean size), and by 0.2 eV at most. The lab check above isn't of these energies.", "sort": "an added atom", "distance_from_the_boundary's_plane_A": 0.63, "segregation_energy_eV": {"r²SCAN": -0.83, "PBEsol": -0.85, "RPBE": -0.77}}, "by_coverage": [{"guests_per_nm2": 1.07, "guests'_spacing_along_their_rows_and_between_those_A": [10.3, 9.0], "doubts": ["Some of these results are doubtful; see the notes after them."], "results": {"r²SCAN": {"specific_resistance_fOhm_m2": 0.913, "conductance_per_fOhm_m2": 0.5735, "perfect_crystal's_ballistic_conductance_per_fOhm_m2": 1.2, "percent_of_channels_reflected": 52.3, "program's_estimate_of_the_k_sum's_error_in_the_conductance_percent": 0.8}, "PBEsol": {"specific_resistance_fOhm_m2": 0.885, "conductance_per_fOhm_m2": 0.5928, "perfect_crystal's_ballistic_conductance_per_fOhm_m2": 1.25, "percent_of_channels_reflected": 52.5, "program's_estimate_of_the_k_sum's_error_in_the_conductance_percent": 0.9}, "LAK": {"specific_resistance_fOhm_m2": 0.954, "conductance_per_fOhm_m2": 0.5501, "perfect_crystal's_ballistic_conductance_per_fOhm_m2": 1.16, "percent_of_channels_reflected": 52.5, "program's_estimate_of_the_k_sum's_error_in_the_conductance_percent": 0.9}}, "clean_boundary's_specific_resistance_fOhm_m2": {"r²SCAN": 0.914, "PBEsol": 0.886, "LAK": 0.957}, "added_resistance_fOhm_m2": {"r²SCAN": -0.002, "PBEsol": -0.001, "LAK": -0.003}, "added_as_percent_of_the_clean": {"r²SCAN": 0, "PBEsol": 0, "LAK": 0}, "agreement": "The change is within our margin of 3% in every method.", "in_r²SCAN": {"guest's_neighbours_within_1.25_times_its_shortest_bonds_A": {"Mo": [1.99, 2.02, 2.05, 2.15, 2.22, 2.32]}, "widening_over_the_clean_boundary_A": 0.02, "grains'_slide_from_the_start_A": 0.06, "largest_change_in_a_distance_under_3.5_A_from_the_start_A": 0.04, "guest's_Bader_charge_e": -0.48}, "notes_on_the_results": {"doubts": ["In r²SCAN and PBEsol and LAK this cell or the clean one lacks the second, refined self-consistent run, so their difference is less sure.", "In the transmission's longer slab r²SCAN leaves a force of 0.13 eV/Å on a relaxed atom."]}}, {"guests_per_nm2": 4.3, "guests'_spacing_along_their_rows_and_between_those_A": [4.5, 5.2], "doubts": ["Some of these results are doubtful; see the notes after them."], "results": {"r²SCAN": {"specific_resistance_fOhm_m2": 0.904, "conductance_per_fOhm_m2": 0.5763, "perfect_crystal's_ballistic_conductance_per_fOhm_m2": 1.2, "percent_of_channels_reflected": 52.1, "program's_estimate_of_the_k_sum's_error_in_the_conductance_percent": 0.7}, "PBEsol": {"specific_resistance_fOhm_m2": 0.877, "conductance_per_fOhm_m2": 0.5951, "perfect_crystal's_ballistic_conductance_per_fOhm_m2": 1.24, "percent_of_channels_reflected": 52.2, "program's_estimate_of_the_k_sum's_error_in_the_conductance_percent": 0.7}, "LAK": {"specific_resistance_fOhm_m2": 0.947, "conductance_per_fOhm_m2": 0.552, "perfect_crystal's_ballistic_conductance_per_fOhm_m2": 1.16, "percent_of_channels_reflected": 52.3, "program's_estimate_of_the_k_sum's_error_in_the_conductance_percent": 0.7}}, "clean_boundary's_specific_resistance_fOhm_m2": {"r²SCAN": 0.914, "PBEsol": 0.886, "LAK": 0.957}, "added_resistance_fOhm_m2": {"r²SCAN": -0.01, "PBEsol": -0.009, "LAK": -0.01}, "added_as_percent_of_the_clean": {"r²SCAN": -1, "PBEsol": -1, "LAK": -1}, "agreement": "The change is within our margin of 3% in every method.", "in_r²SCAN": {"guest's_neighbours_within_1.25_times_its_shortest_bonds_A": {"Mo": [1.99, 2.0, 2.07, 2.2, 2.22, 2.3]}, "widening_over_the_clean_boundary_A": 0.07, "grains'_slide_from_the_start_A": 0.12, "largest_change_in_a_distance_under_3.5_A_from_the_start_A": 0.08, "guest's_Bader_charge_e": -0.47}, "notes_on_the_results": {"doubts": ["In r²SCAN and PBEsol and LAK this cell or the clean one lacks the second, refined self-consistent run, so their difference is less sure.", "In the transmission's longer slab r²SCAN leaves a force of 0.13 eV/Å on a relaxed atom."]}}], "the_boundary": {"about": "In r²SCAN, for the clean boundary in the periodic bicrystal. A bond joins atoms within 3.8 Å. An atom is disturbed if its neighbours lie, as a root mean square, over a tenth of the shortest bond from their places in either grain.", "lattice_constants_A": [3.151, 3.151, 3.151], "energy_J_m2": 1.934, "excess_volume_A3_per_A2": 0.22, "repeat's_area_A2": 23.3, "the_boundary's_plane_is": "a glide plane", "disturbed_atoms_per_nm2": 25.8, "net_bonds_missing_per_nm2": 0.0, "shortest_distances_A": {"bicrystal": {"Mo–Mo": 2.53}, "bulk": {"Mo–Mo": 2.73}}}, "structure_at_4.3_guests_per_nm2": {"guest's_place_among_the_atoms_between_counted_from_0": 14, "repeat_in_the_plane_A": [[4.4559, 0.0, 0.0], [0.0, 5.225, 0.0]], "lower_crystal": {"fills_the_heights_below_A": 3.471, "vectors_A": [[-4.4559, 0.0, 0.0], [0.0, -5.225, 0.0], [2.2279, -1.425, 0.6717]], "atoms_A": [["Mo", 2.229, 3.915, 6.494]]}, "atoms_between_A": [["Mo", 2.228, 4.386, 3.811], ["Mo", 0.0, 2.969, 4.491], ["Mo", 2.228, 1.542, 5.15], ["Mo", 0.001, 0.122, 5.82], ["Mo", 2.227, 3.919, 6.5], ["Mo", -0.001, 2.497, 7.16], ["Mo", 2.228, 1.067, 7.843], ["Mo", -0.002, 4.872, 8.499], ["Mo", 2.226, 3.438, 9.2], ["Mo", 0.002, 2.028, 9.833], ["Mo", 2.226, 0.594, 10.536], ["Mo", 4.449, 4.391, 11.144], ["Mo", 2.22, 2.952, 11.957], ["Mo", 0.028, 1.504, 12.346], ["H", 3.169, 2.249, 13.661], ["Mo", 0.087, 4.09, 13.683], ["Mo", 2.304, 0.257, 14.007], ["Mo", 0.133, 1.695, 14.938], ["Mo", 2.333, 3.148, 15.51], ["Mo", 0.108, 4.581, 16.204], ["Mo", 2.34, 0.76, 16.848], ["Mo", 0.112, 2.198, 17.552], ["Mo", 2.338, 3.615, 18.196], ["Mo", 0.111, 5.047, 18.885], ["Mo", 2.34, 1.244, 19.545], ["Mo", 0.11, 2.672, 20.225], ["Mo", 2.338, 4.092, 20.896], ["Mo", 0.111, 0.296, 21.554], ["Mo", 2.338, 1.712, 22.235]], "upper_crystal": {"fills_the_heights_above_A": 22.574, "vectors_A": [[4.4559, 0.0, 0.0], [0.0, 5.225, 0.0], [-2.2279, 1.425, 0.6717]], "atoms_A": [["Mo", 2.337, 1.243, 19.551]]}}, "run_times": ["r²SCAN relaxation between two leads, in our DFT code, 2 runs (48 to 49 atoms): 47 to 151 s each on 16 vCPUs (AMD EPYC).", "r²SCAN relaxation of a bicrystal and its third vector, in our DFT code, 2 runs (152 to 153 atoms): 222 to 322 s each on 32 vCPUs (AMD EPYC 9755, Intel Xeon).", "r²SCAN relaxation between two leads, in our DFT code (193 atoms): 1,024 s on 32 vCPUs (Intel Xeon).", "r²SCAN transmission in our DFT code, in which at least one calculation stopped for want of memory (289 atoms): 1,520 s on 32 vCPUs (Intel Xeon).", "r²SCAN transmission in our DFT code (289 atoms): 686 s on one H100.", "transmission in our DFT code, with no result as it passed its time limit: 36,004 s on 32 vCPUs (Intel Xeon).", "PBEsol transmission in our DFT code (289 atoms): 621 s on one H100.", "LAK transmission in our DFT code, in which at least one calculation stopped for want of memory (289 atoms): 971 s on 32 vCPUs (Intel Xeon).", "LAK transmission in our DFT code (289 atoms): 689 s on one H100.", "r²SCAN transmission in our DFT code, 2 runs (72 to 73 atoms): 2,019 to 3,611 s each on 16 vCPUs (Intel Xeon, Intel Xeon 6975P-C).", "PBEsol transmission in our DFT code, 2 runs (72 to 73 atoms): 2,031 to 2,395 s each on 16 vCPUs (Intel Xeon, Intel Xeon 6975P-C).", "LAK transmission in our DFT code, 2 runs (72 to 73 atoms): 717 to 3,556 s each on 16 vCPUs (AMD EPYC, AMD EPYC 9755).", "r²SCAN relaxation of a bicrystal and its third vector, in our DFT code, 2 runs (38 to 39 atoms): 50 to 334 s each on 16 vCPUs (Intel Xeon)."]}